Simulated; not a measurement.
{"formula": "Ba2Ca2SbAsO", "space_group": "I4mm", "property": "second-order optical susceptibility", "method": {"name": "r²SCAN perturbation theory to third order, for the electrons at low frequency with the ions held, on the structure from r²SCAN+rVV10", "program": "The DFT code, with our own scripts for the figures over directions", "known_error": "In our tests on CdTe, ZnGeP₂, GaAs and ZnO, whose gaps in r²SCAN are under 1.5 eV, the largest entries were 1.2, 1.2, 1.35 and 3.2 times those measured with infrared light (ZnO's by Zu et al., arXiv:2304.14532), and a smaller entry was far rougher."}, "notes": ["The response has local fields but no excitons, and keeps r²SCAN's own gap, which is about 0.8 eV on its k-mesh, though a mesh can miss the band edges.", "d is half of χ⁽²⁾, in Voigt's notation with x, y and z along a, b and c. Symmetry, and Kleinman's at low frequency, gives the entries that aren't listed, and all change sign in the inverted crystal.", "A powder's d is Kurtz and Perry's root mean square over orientations, which ignores phase matching. The largest d is a size, without its sign.", "The values leave out spin–orbit coupling.", "The remaining notes are on the crystal's structure and ground state.", "Without spin–orbit coupling, a narrow gap in r²SCAN+rVV10 of a compound of Sb, Te, Hg or Tl can be too wide as well as too narrow.", "With spin–orbit coupling a gap in r²SCAN+rVV10 is usually too narrow, so it needn't be nearer the real one than the gap without."], "values": {"powder_d_pm_per_V": 14.1, "largest_d_with_pump_and_harmonic_polarised_alike_pm_per_V": 16.5, "light_polarised_for_that_d": "at θ = 56° from z, at any φ", "d_pm_per_V": {"d31": -14.7, "d33": 2.32}, "refractive_indices_for_light_polarised": {"across c": 2.879, "along c": 2.598}, "miller_ratio_pm_per_V": 0.045}, "structure": {"cell": {"a": 4.783, "c": 17.33}, "sites": [["Ba", "2a", 0, 0, 0], ["Ba", "2a", 0, 0, 0.3365], ["Ca", "4b", 0, 0.5, 0.1602], ["Sb", "2a", 0, 0, 0.7908], ["As", "2a", 0, 0, 0.5398], ["O", "2a", 0, 0, 0.1581]], "relaxed_in": "r²SCAN+rVV10", "starting_structure": "a calculated one from the Open Quantum Materials Database"}, "ground_state": {"method": "r²SCAN+rVV10", "program": "dft", "energy_above_hull_meV_per_atom": 8, "magnetic_order": "none"}, "notes_on_the_results": {"notes": ["Miller's ratio is the powder's d over the cube of the mean linear susceptibility. The run bounds its own numerical error at 0.04 pm/V in an entry of d."]}, "run_times": {"this_property": ["r²SCAN DFPT Raman tensors and χ⁽²⁾ with their ground state (7 atoms, 5×5×5 k-mesh, 9×9×9 k-mesh for the density and further k-points of its own for the field's response): 2.9 min on 16 vCPUs (AMD EPYC)."]}}